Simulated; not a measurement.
{"formula": "Na4CuMo3O12", "space_group": "P-1", "property": "relaxed structure and formation energy", "method": {"name": "r²SCAN", "program": "dft", "known_error": "On oxides and halides in our tests, it missed measured formation enthalpies by 0.07 eV per atom and volumes by 1% on average. Its competing phases and elements may have used any of our builds. Put on one zero, their energies agreed within 0.13 meV per atom in nine of ten, but about one magnetic run in fifty ended in another state."}, "notes": ["The hull is built from a list of measured and predicted phases of these elements, in the same method. Most of those were relaxed by a learned potential and then loosely by DFT, which in a few left the potential's cell as it was.", "In our tests the cohesive energies of 22 transition metals missed by 0.4 eV per atom on average, and a compound carries its elements' errors in proportion.", "A label such as Na1 counts that element's sites, in the structure's order.", "The formation energy is relative to bcc Na, fcc Cu, bcc Mo and O₂ molecules.", "Our list of phases has no other structure of this formula, so none was compared.", "r²SCAN can choose the wrong magnetic order, or give one to a crystal that really has none."], "caution": "Some of these results are doubtful; see the notes after them.", "structure": {"cell": {"a": 9.322, "b": 10.22, "c": 12.945, "alpha": 105.35, "beta": 93.04, "gamma": 106.39}, "sites": [["Na", "1a", 0, 0, 0], ["Na", "1g", 0, 0.5, 0.5], ["Na", "2i", -0.0029, 0.2465, 0.2576], ["Na", "2i", 0.124, 0.9112, 0.4672], ["Na", "2i", 0.2222, 0.0089, 0.2367], ["Na", "2i", 0.2277, 0.5163, 0.7387], ["Na", "2i", 0.4406, 0.9988, 0.8753], ["Na", "2i", 0.4788, 0.6391, 0.1057], ["Na", "2i", 0.5167, 0.1131, 0.6409], ["Cu", "2i", 0.1412, 0.4241, 0.9638], ["Cu", "2i", 0.4655, 0.5148, 0.3745], ["Mo", "2i", 0.1665, 0.1428, 0.7558], ["Mo", "2i", 0.1677, 0.6242, 0.2428], ["Mo", "2i", 0.1919, 0.7515, 0.9852], ["Mo", "2i", 0.2306, 0.2859, 0.476], ["Mo", "2i", 0.3813, 0.2785, 0.1183], ["Mo", "2i", 0.3891, 0.7709, 0.5965], ["O", "2i", -0.0014, 0.7324, 0.0036], ["O", "2i", 0.039, 0.2706, 0.4787], ["O", "2i", 0.0457, 0.0177, 0.8082], ["O", "2i", 0.042, 0.5064, 0.2988], ["O", "2i", 0.1114, 0.0922, 0.6163], ["O", "2i", 0.1222, 0.563, 0.0972], ["O", "2i", 0.1583, 0.3195, 0.8192], ["O", "2i", 0.1616, 0.7984, 0.2947], ["O", "2i", 0.2032, 0.1817, 0.1408], ["O", "2i", 0.2127, 0.847, 0.8905], ["O", "2i", 0.2185, 0.6757, 0.6302], ["O", "2i", 0.2466, 0.5938, 0.9265], ["O", "2i", 0.2456, 0.1158, 0.4192], ["O", "2i", 0.2719, 0.3893, 0.3827], ["O", "2i", 0.3096, 0.8559, 0.106], ["O", "2i", 0.326, 0.373, 0.6132], ["O", "2i", 0.3556, 0.1416, 0.7807], ["O", "2i", 0.355, 0.8777, 0.5167], ["O", "2i", 0.3575, 0.6312, 0.2744], ["O", "2i", 0.3615, 0.3902, 0.037], ["O", "2i", 0.4668, 0.1569, 0.0473], ["O", "2i", 0.4748, 0.6459, 0.5189], ["O", "2i", 0.4922, 0.1077, 0.2875], ["O", "2i", 0.4984, 0.3867, 0.2436]], "relaxed_in": "r²SCAN", "before_relaxation": {"source": "a measured one from the Crystallography Open Database", "space_group": "P-1", "cell": {"a": 9.347, "b": 10.242, "c": 13.04, "alpha": 105.67, "beta": 93.33, "gamma": 106.06}, "sites": [["Na", "1a", 0, 0, 0], ["Na", "1g", 0, 0.5, 0.5], ["Na", "2i", 0.0172, 0.2656, 0.2571], ["Na", "2i", 0.123, 0.9076, 0.466], ["Na", "2i", 0.2258, 0.0098, 0.2379], ["Na", "2i", 0.2276, 0.5133, 0.7391], ["Na", "2i", 0.4378, 0.9981, 0.875], ["Na", "2i", 0.4867, 0.6376, 0.1109], ["Na", "2i", 0.4928, 0.1229, 0.6294], ["Cu", "2i", 0.1398, 0.4229, 0.964], ["Cu", "2i", 0.4624, 0.5121, 0.3744], ["Mo", "2i", 0.1643, 0.1398, 0.7553], ["Mo", "2i", 0.1688, 0.6244, 0.2435], ["Mo", "2i", 0.1924, 0.7528, 0.9858], ["Mo", "2i", 0.2322, 0.2842, 0.4761], ["Mo", "2i", 0.3803, 0.2793, 0.1164], ["Mo", "2i", 0.3862, 0.7686, 0.598], ["O", "2i", 0.0013, 0.735, 0.0067], ["O", "2i", 0.0422, 0.269, 0.4788], ["O", "2i", 0.044, 0.0143, 0.8053], ["O", "2i", 0.0464, 0.5098, 0.3004], ["O", "2i", 0.1112, 0.092, 0.6168], ["O", "2i", 0.1206, 0.5576, 0.098], ["O", "2i", 0.1597, 0.316, 0.8203], ["O", "2i", 0.1602, 0.7968, 0.2916], ["O", "2i", 0.2049, 0.1828, 0.1379], ["O", "2i", 0.2113, 0.8473, 0.893], ["O", "2i", 0.2152, 0.6762, 0.63], ["O", "2i", 0.2405, 0.5929, 0.9274], ["O", "2i", 0.2501, 0.1159, 0.4238], ["O", "2i", 0.272, 0.3833, 0.3813], ["O", "2i", 0.3099, 0.8552, 0.1043], ["O", "2i", 0.3303, 0.3728, 0.6105], ["O", "2i", 0.351, 0.1375, 0.7795], ["O", "2i", 0.3544, 0.8777, 0.5213], ["O", "2i", 0.3564, 0.6304, 0.277], ["O", "2i", 0.3574, 0.3875, 0.0351], ["O", "2i", 0.4663, 0.1575, 0.0472], ["O", "2i", 0.4668, 0.6401, 0.5183], ["O", "2i", 0.4929, 0.1172, 0.2863], ["O", "2i", 0.4959, 0.3908, 0.2389]]}}, "values": {"formation_energy_eV_per_atom": -2.059, "energy_above_hull_meV_per_atom": 15, "cohesive_energy_eV_per_atom": 5.02, "band_gap_eV": 1.57, "gap_is_direct": true, "least_direct_gap_eV": 1.57, "density_g_per_cm3": 3.73, "volume_Å3_per_atom": 14.13, "magnetic_order": "antiferromagnetic", "kind_of_order_is_decided_in_this_method": true, "net_moment_μB_per_formula_unit": 0.0, "dimensions_of_bonding": 3, "is_polar": false, "nearest_neighbours_Å": {"Mo–O": 1.75, "Cu–O": 1.92, "Na–O": 2.3}, "neighbours": {"Na1": "8 O at 2.49 to 3.04 Å", "Na2": "6 O (2 at 2.42, 2 at 2.49 and 2 at 2.67 Å)", "Na3": "7 O at 2.45 to 2.80 Å", "Na4 and Na7": "6 O at 2.30 to 2.41 Å [NaO₆ octahedron, angles 78 to 106°]", "Na5 and Na6": "6 O at 2.30 to 2.47 Å", "Na8": "6 O (4 at 2.36 to 2.52 and 2 at 2.94 to 3.06 Å) [2 more O at 3.18 to 3.20 Å]", "Na9": "6 O at 2.42 to 2.88 Å [distorted NaO₆ trigonal prism]", "Cu1 and Cu2": "6 O (4 at 1.92 to 1.98 and 2 at 2.34 to 2.59 Å) [CuO₆ octahedron, uneven bonds, angles 75 to 98°]", "Mo1, Mo2, Mo3, Mo4, Mo5 and Mo6": "4 O at 1.75 to 1.82 Å [MoO₄ tetrahedron, angles 100 to 119°]", "O1 and O14": "1 Mo at 1.79 Å, 1 Cu at 1.92 Å (Mo–O–Cu 127°) and 1 Na at 2.74 Å", "O2, O8, O10 and O15": "1 Mo at 1.75 Å and 3 Na (2 at 2.30 to 2.45 and 1 at 2.80 to 3.06 Å)", "O3, O4, O9, O11, O18 and O23": "1 Mo at 1.75 to 1.77 Å and 3 Na at 2.31 to 2.72 Å", "O5, O13 and O21": "1 Mo at 1.75 Å and 2 Na at 2.30 to 2.41 Å", "O6 and O22": "1 Mo at 1.81 Å and 2 Cu (1 at 1.97 to 1.98 and 1 at 2.56 to 2.59 Å)", "O7, O16 and O24": "1 Mo at 1.80 to 1.81 Å, 1 Cu at 1.93 to 1.95 Å (Mo–O–Cu 115 to 135°) and 1 Na at 2.30 to 2.45 Å", "O12": "1 Mo at 1.82 Å, 1 Cu at 1.93 Å (Mo–O–Cu 116°) and 2 Na at 2.33 and 2.94 Å", "O17": "1 Mo at 1.78 Å and 3 Na (1 at 2.37, 1 at 2.40 and 1 at 2.42 Å)", "O19 and O20": "1 Mo at 1.77 to 1.78 Å, 1 Cu at 2.34 to 2.37 Å and 2 Na at 2.36 to 2.52 Å"}, "shortest_distances_of_other_pairs_Å": {"Cu–Mo": 3.16, "Na–Mo": 3.24, "Na–Na": 3.34, "Na–Cu": 3.34, "Cu–Cu": 3.39, "Mo–Mo": 3.87}, "lowest_mixture_of_other_formulas": [{"formula": "Na2Mo2O7", "space_group": "Cmce", "share_of_atoms": 0.55, "formation_energy_eV_per_atom": -2.205, "structure_is_from": "the Materials Project"}, {"formula": "Na2MoO4", "space_group": "Fd-3m", "share_of_atoms": 0.35, "formation_energy_eV_per_atom": -2.239, "structure_is_from": "the Materials Project"}, {"formula": "CuO", "space_group": "C2/c", "share_of_atoms": 0.1, "formation_energy_eV_per_atom": -0.771, "structure_is_from": "the Materials Project"}], "energy_above_that_mixture_meV_per_atom": 15}, "measured": ["Measured at an unlisted temperature: a = 9.347 Å, b = 10.242 Å, c = 13.040 Å, α = 105.67°, β = 93.33° and γ = 106.06° (Zhurnal Strukturnoi Khimii 32, 127, 1991; COD 1536747). The relaxed volume is 1.1% smaller. In the measured cell, the relaxed fractional coordinates put the farthest atom 0.32 Å from its measured place.", "Measured: volume 14.29 Å³/atom (diffraction)."], "notes_on_the_results": {"notes": ["DFT reaches this structure both by itself and after a learned potential has taken the relaxation's first steps. No distortion of lower symmetry was looked for, except any that an order of spins or orbitals brings, so the crystal may be unstable against one.", "Through its 6 to 8 O, each Na shares faces with 0 to 2 Na, edges with 2 to 5 Na, 0 to 2 Cu and 0 to 2 Mo, and corners with 1 to 3 Na, 0 to 2 Cu and 2 to 6 Mo. Through its 6 O, Cu1 shares edges with 2 Na and 1 Cu, and corners with 2 Na and 6 Mo. Through its 6 O, Cu2 shares edges with 1 Na and 1 Cu, and corners with 3 Na and 6 Mo. Through its 4 O, each Mo shares edges with 0 to 2 Na, and corners with 5 to 9 Na and 1 to 3 Cu.", "The relaxed crystal is itself among the listed phases, one from the Materials Project, and the Materials Project or the COD lists a sample in its space group.", "The band gap is direct, at the zone-boundary point k = (0.5, −0.5, 0.5). Here k is in the reciprocal axes of the conventional cell.", "Without a U, the gap in r²SCAN of a compound with moments on an open d shell can be several times too narrow."]}, "run_times": {"relaxation_and_ground_state": ["The learned potential PET-MAD, first guess at the structure, which DFT may not use (80 atoms): 41 s on 4 vCPUs (AMD EPYC).", "r²SCAN single point, 43 runs: from 27 s (80 atoms, 12 k-points, light settings) to 5.2 min (80 atoms, 48 k-points, spin-polarised) on 16 vCPUs (Intel Xeon), summing to 68 min.", "r²SCAN relaxation, 2 runs (80 atoms, spin-polarised, 6 steps): 64 s (8 k-points) and 2.5 min (12 k-points) on 16 vCPUs (Intel Xeon).", "r²SCAN single point with band energies, 2 runs (80 atoms, 48 k-points, spin-polarised): 7.8 min (bands at 46 k-points) and 16 min (bands at 78 k-points) on 16 vCPUs (Intel Xeon).", "Together these used 26 vCPU-hours."]}}